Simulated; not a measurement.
{"formula": "ZnMo2O7", "space_group": "P2_1", "property": "doping limits", "method": {"name": "r²SCAN supercells of the charged native defects, at one k-point, corrected for their size, and set against HSE06's band edges", "program": "VASP 6.6.1, with our DFT code for the band edges and the permittivity, and pydefect 0.10.1 for the correction", "known_error": "Where two crystals' limits differed by 0.75 eV or more, the one with the lower value had reached the higher measured carrier density in 26 of 26 p-type pairs, mostly against three oxides, and 36 of 47 n-type ones, and in wide gaps the limits can be too hopeful by 0.7 eV or more."}, "notes": ["The limits are from vacancies of Zn, Mo and O; the vacancy of a whole Mo₂O₇ ion; interstitial Zn, Mo and O; the antisites O on Zn, O on Mo, Zn on O, Mo on O, Mo on Zn and Zn on Mo. Of the sites of O, only three were calculated. Net charges are in brackets, with any spin. With its electrons paired, each is taken at its usual charges, or, if it has none, at growing charges of both signs, up to one that is too great for it, and beyond 4 only as far as its ions' full charges lead. Unpaired electrons are tried where one of those states has a level for them. A listed state needn't be the defect's stable one anywhere in the gap, and at a high charge may include carriers that the host traps beside it. No molecular ion was calculated as an interstitial. The supercell has 60 atoms, and its images lie 9.8 Å apart. There, at one mean-value k-point, away from Γ, VASP relaxed 113 defect structures with PBEsol, and then, with r²SCAN, each defect's best at each charge that it held. A relaxation stops, often at its first step in the second functional, once it is predicted to gain under 4 meV more in the first or 8 meV in the second, and that gain is counted. One that runs out of steps may have up to 50 meV left. The size correction (after Kumagai and Oba) uses a static permittivity of 6.3 to 8.3 by axis.", "A limit is the Fermi level at which the first of these native defects costs nothing, and says nothing of whether a dopant dissolves or is shallow.", "The remaining notes are on the crystal's structure and ground state.", "In a wide-gap oxide of Ti, V, Nb, Ta, Mo or W, the gap in r²SCAN is typically 0 to 15% below the measured edge of absorption, by our tests."], "caution": "Some of these results are doubtful; see the notes after them.", "structure": {"cell": {"a": 5.303, "b": 8.843, "c": 7.757, "beta": 84.76}, "sites": [["Zn", "2a", 0.148, 0, 0.3988], ["Mo", "2a", 0.3249, 0.4749, 0.8893], ["Mo", "2a", 0.3853, 0.6155, 0.3385], ["O", "2a", 0.0248, 0.5058, 0.8195], ["O", "2a", 0.1965, 0.4894, 0.4658], ["O", "2a", 0.2543, 0.7882, 0.409], ["O", "2a", 0.3099, 0.0889, 0.5983], ["O", "2a", 0.4023, 0.2853, 0.8654], ["O", "2a", 0.3266, 0.5333, 0.1191], ["O", "2a", 0.4558, 0.0772, 0.244]], "relaxed_in": "r²SCAN", "starting_structure": "a calculated one from the Alexandria database"}, "values": {"host_band_gap_eV": 4.85, "p_type_limit_above_valence_band_eV": null, "n_type_limit_below_conduction_band_eV": null, "growth_for_these_limits": "the best for each doping"}, "ground_state": {"method": "r²SCAN", "program": "our DFT code", "energy_above_hull_meV_per_atom": 52, "magnetic_order": "none"}, "notes_on_the_results": {"notes": ["Aligned by the mean electrostatic potential, HSE06's valence-band top lies 0.84 eV below r²SCAN's, and its conduction-band bottom 0.35 eV above r²SCAN's, whose gap is 3.66 eV with the supercell's settings. HSE06 can make a gap this wide too narrow, and both limits too hopeful. In our tests the limits were up to 0.7 eV too hopeful in main-group oxides and nitrides, and the gaps fell shortest in salts, while those of titanates and a tantalate were about right. The chemical potentials are bounded by the crystal's competing phases, calculated in our DFT code with r²SCAN at 0 K, and by O₂ at 1000 K and 1 bar, with free energies from CODATA and the NIST-JANAF tables. Any lower form of its own formula is ignored. These energies put the crystal 52 meV per atom above its competing phases of other formulas, so it is taken as level with them, which narrows the chemical potentials' range or fixes them. No growth is in equilibrium with so unstable a crystal. Its own atoms' chemical potentials are on average 0.05 eV higher than those that are used, and one element's may be many times that, which could shift a limit either way.", "p-type limit: not settled, since interstitial Zn (2+) distorts the whole cell, and the run that would show whether the perfect crystal gains by that didn't settle. Taken as they are, the energies put it at 1.92 eV, counted from the valence-band top into the gap. That can't be trusted, since this defect's energy may include a gain that is the crystal's own. Besides, the whole cell rearranged around one form of the O vacancy (2+) and the Mo₂O₇ vacancy (2+), which might pin first. This is with chemical potentials, counted from the elements at 0 K, of −2.52 eV for Zn, −4.98 eV for Mo and −1.10 eV for O, in equilibrium with O₂ gas at 1000 K and 1 bar, solid MoO₃ from the Materials Project and solid ZnMoO₄ from the Materials Project.", "In that growth, with the Fermi level at the valence-band top, the formation energies, in the order in which the donors would pin it, are −3.84 eV for interstitial Zn (2+), −3.35 eV for the O vacancy (2+), −6.43 eV for Mo on Zn (4+), −4.76 eV for Zn on O (3+, spin 1/2), −4.70 eV for Mo on Zn (3+, spin 1/2), −1.67 eV for Zn on O (2+), −0.67 eV for interstitial Zn (+, spin 1/2), −0.49 eV for the O vacancy (+, spin 1/2), 2.97 eV for O on Zn (2+), 6.15 eV for O on Mo (3+, spin 1/2), 7.26 eV for O on Mo (2+), 5.59 eV for O on Zn (+, spin 1/2) and 8.45 eV for O on Mo (+, spin 1/2). For interstitial Mo (6+), O on Zn (3+), a lower form of O on Mo (2+), Zn on O (4+), Mo on O (2+), Mo on O (4+), Mo on O (6+) and Mo on O (8+) there is only a rough estimate from PBEsol, by which each would pin the Fermi level later. Interstitial Zn (2+) has 4 O at 1.86 to 2.08 Å, and 2 O atoms have moved 2.3 to 2.4 Å towards it.", "n-type limit: not settled, since the whole cell rearranged around interstitial O (2−) and O on Zn (4−), which might pin first. The structures that did settle put it at 0.90 eV or more, counted from the conduction-band bottom into the gap. With the Fermi level at that value, the Zn vacancy (2−) costs nothing. This is with chemical potentials, counted from the elements at 0 K, of −2.40 eV for Zn, −4.62 eV for Mo and −1.22 eV for O, in equilibrium with solid MoO₃ from the Materials Project, solid ZnMoO₄ from the Materials Project and solid Mo₉O₂₆ from the Materials Project.", "In that growth, with the Fermi level at the conduction-band bottom, the formation energies, in the order in which the acceptors would pin it, are −1.80 eV for the Zn vacancy (2−), 2.64 eV for O on Mo (4−), 1.08 eV for the Zn vacancy (−, spin 1/2), 5.85 eV for Zn on O (2−), 9.44 eV for Mo on O (2−, spin 1), 5.75 eV for Zn on O (−, spin 1/2) and 6.61 eV for O on Mo (−, spin 1/2). Where a defect costs more at a greater charge, by these energies it never takes that charge with the Fermi level in the gap. For the Mo vacancy (6−), O on Zn (2−), O on Mo (2−), a lower form of O on Mo (4−), O on Mo (6−), O on Mo (3−), a lower form of Zn on O (2−), Zn on O (4−), Zn on Mo (4−), a lower form of Mo on O (2−, spin 1), Mo on O (4−) and Mo on O (−) there is only a rough estimate from PBEsol, by which each would pin the Fermi level later. Around the Zn vacancy (2−), its 5 nearest O (at first 1.96 to 2.05 Å away) move by 0.1 to 0.3 Å outwards.", "O on Zn (4+) and O on Mo (4+) are left out, since each doesn't hold that charge here, and takes electrons from the valence band or from distant atoms. O on Mo (8−) is left out, since it doesn't hold that charge here, and gives electrons to the conduction band or to distant atoms. Whether a defect holds a charge was tested only in PBEsol or r²SCAN, so a state that is left out might be held with the Fermi level between r²SCAN's band edge and HSE06's. A hole or an electron in a wide orbital that is made of a band's own states is taken to move with that band's edge from r²SCAN to HSE06. The formation energies above include that change, which is 0.35 eV for Mo on O (2−, spin 1).", "The remaining notes are on the crystal's structure and ground state.", "The crystal's relaxation moved far from the starting structure."]}, "run_times": {"this_property": ["Our DFT code, r²SCAN single point (20 atoms, 36 k-points): 18 s on 4 vCPUs (AMD EPYC).", "Our DFT code, HSE06 single point with band energies (20 atoms, 20 k-points, bands at 4 k-points): 2.8 min on 16 vCPUs (Intel Xeon).", "Our DFT code, r²SCAN single point with band energies (20 atoms, 60 k-points, bands at 4 k-points): 26 s on 4 vCPUs (AMD EPYC).", "Our DFT code, r²SCAN DFPT Γ-point phonons, permittivity and Born charges with their ground state (20 atoms, 36 k-points, further k-points of its own for the field's response): 78 s on 16 vCPUs (AMD EPYC).", "pydefect, finite-size charge corrections, 137 runs: 2 to 5 s each on 4 vCPUs, summing to 6.5 min.", "Its runs, timed or not, include those on the perfect crystal, and any on an element, but not those behind its hull of competing phases."]}}